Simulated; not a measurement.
{"formula": "LaNpCl6", "space_group": "P-6", "property": "relaxed structure and formation energy", "method": {"name": "r²SCAN+rVV10", "program": "dft", "known_error": "On compounds of Pa to Cm in our tests, with or without rVV10, it missed over 50 measured formation enthalpies by 0.07 to 0.08 eV per atom and 147 volumes by 2.2% on average."}, "notes": ["A learned potential took the relaxation's first steps, and DFT finished it. No distortion of lower symmetry was looked for, except any that an order of spins or orbitals brings, so the crystal may be unstable against one.", "The values with spin–orbit coupling rest on a further run, with no atom moved and the spins started along c. All the others leave it out. With Pa to Cm we haven't tested the coupling's effect on the formation energy against measurement, and it can differ much between functionals and between programs.", "The hull is built from a list of measured and predicted phases of these elements, in the same method. Most of those were relaxed by a learned potential and then loosely by DFT, which in a few left the potential's cell as it was.", "In our tests the cohesive energies of Th to Cm missed by up to 1 eV per atom.", "A label such as Cl1 counts that element's sites, in the structure's order.", "The formation energy is relative to double hcp La, α-Np and Cl₂ molecules.", "Our list of phases has no other structure of this formula, so none was compared.", "A partly filled 5f shell has several states in r²SCAN, and a calculation can end in one that is up to 0.1 eV per atom above the lowest, with another gap and another ranking of the magnetic orders.", "The moments on neptunium are the spins alone, without the orbital moment, which opposes the spin and is usually as large or larger. The real moments on neptunium, and their order, may be quite different, or they may vanish.", "Neptunium has no stable isotope, so this crystal is radioactive.", "Its gap is called direct or indirect in the zone of the magnetic cell, which is twice as large as the crystal's primitive cell and folds its bands. r²SCAN puts the filled 5f levels of neptunium too high and the empty ones too low, so the real gap may be much wider than r²SCAN's, as it was by 1.5 to 2 eV in our tests of three dioxides.", "With spin–orbit coupling a gap in r²SCAN+rVV10 is usually too narrow, so it needn't be nearer the real one than the gap without.", "r²SCAN+rVV10 can choose the wrong magnetic order, or give one to a crystal that really has none."], "structure": {"cell": {"a": 7.406, "c": 4.335}, "sites": [["La", "1a", 0, 0, 0], ["Np", "1d", "1/3", "2/3", 0.5], ["Cl", "3j", 0.0554, 0.4228, 0], ["Cl", "3k", 0.2826, 0.2514, 0.5]], "relaxed_in": "r²SCAN+rVV10", "before_relaxation": {"source": "a calculated one from the Open Quantum Materials Database", "space_group": "P-6", "cell": {"a": 7.469, "c": 4.321}, "sites": [["La", "1a", 0, 0, 0], ["Np", "1d", "1/3", "2/3", 0.5], ["Cl", "3j", 0.0589, 0.4239, 0], ["Cl", "3k", 0.2798, 0.2516, 0.5]]}}, "values": {"formation_energy_eV_per_atom": -2.677, "energy_above_hull_meV_per_atom": 25, "cohesive_energy_eV_per_atom": 4.8, "band_gap_eV": 1.52, "gap_is_direct": true, "least_direct_gap_eV": 1.52, "density_g_per_cm3": 4.75, "volume_Å3_per_atom": 25.74, "magnetic_order": "antiferromagnetic", "kind_of_order_is_decided_in_this_method": true, "net_moment_μB_per_formula_unit": 0.0, "formation_energy_with_spin_orbit_eV_per_atom": -2.643, "band_gap_with_spin_orbit_eV": 1.05, "dimensions_of_bonding": 3, "is_polar": false, "nearest_neighbours_Å": {"Np–Cl": 2.91, "La–Cl": 2.94}, "neighbours": {"La": "9 Cl (6 at 2.94 and 3 at 2.95 Å) [LaCl₉ tricapped trigonal prism]", "Np": "9 Cl at 2.91 Å [NpCl₉ tricapped trigonal prism]", "Cl1": "2 Np at 2.91 Å and 1 La at 2.95 Å", "Cl2": "1 Np at 2.91 Å and 2 La at 2.94 Å"}, "lowest_mixture_of_other_formulas": [{"formula": "LaCl3", "space_group": "P6_3/m", "share_of_atoms": 0.5, "formation_energy_eV_per_atom": -2.871, "structure_is_from": "the Materials Project"}, {"formula": "NpCl3", "space_group": "P6_3/m", "share_of_atoms": 0.5, "formation_energy_eV_per_atom": -2.533, "structure_is_from": "the Materials Project"}], "energy_above_that_mixture_meV_per_atom": 25}, "notes_on_the_results": {"notes": ["Through its 9 Cl, La shares faces with 2 La, and edges with 6 Np. Through its 9 Cl, Np shares faces with 2 Np, and edges with 6 La."]}, "run_times": {"relaxation_and_ground_state": ["The learned potential PET-OMat, first guess at the structure, which DFT may not use (8 atoms): 11 s on 4 vCPUs (AMD EPYC).", "r²SCAN+rVV10 single point, 7 runs (spin-polarised): from 40 s (8 atoms, 54 k-points) to 4.0 min (8 atoms, 225 k-points) on 4 vCPUs, summing to 16 min.", "r²SCAN+rVV10 single point, 3 runs (16 atoms, spin-polarised): from 51 s (48 k-points, light settings) to 93 s (5×5×5 k-mesh) on 16 vCPUs (Intel Xeon), summing to 3.8 min.", "r²SCAN+rVV10 relaxation (8 atoms, 54 k-points, spin-polarised, 6 steps): 4.5 min on 4 vCPUs (Intel Xeon).", "r²SCAN+rVV10 single point with band energies, 3 runs (16 atoms, spin-polarised): from 94 s (3×3×3 k-mesh, bands at 9 k-points) to 3.7 min (5×5×5 k-mesh, bands at 53 k-points) on 16 vCPUs (Intel Xeon), summing to 7.9 min.", "r²SCAN+rVV10+SOC single point with band energies, 2 runs (16 atoms, 3×3×3 k-mesh): 2.2 min (bands at 9 k-points) and 3.4 min (with a search for the band edges over many further k-points) on 16 vCPUs.", "Together these used 6.0 vCPU-hours."]}}